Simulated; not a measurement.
{"material": "amorphous Ge₃₂Te₄₇Se₂₁", "family": "selector and phase-change alloys", "design": {"base": "Te", "second": "Se", "second_percent": 21, "third": "Ge", "third_percent": 32, "fourth": null, "fourth_percent": 0}, "nominal_atomic_percent": {"Ge": 32.0, "Se": 21.0, "Te": 47.0}, "method": "One cell of this glass, which learned potentials quenched from the melt and DFT then relaxed. One cell's values scatter about the glass's. The melts were cooled under a load, which was chosen to bring six trial glasses near their measured densities. So fast a quench leaves more disorder than a real glass has, and the composition may really crystallise or unmix. VASP then calculated the cells in r²SCAN+rVV10 at one k-point, without spin. A cell counts as relaxed if no force is over 0.15 eV/Å. A learned potential proposes how the ions follow a strain or a field, and directions in which it slides are pinned. That can leave one cell's modulus a fifth too high. The moduli are Voigt's averages, an upper bound. Neighbours are counted within 0.4 Å of the sum of their covalent radii but not across four-membered rings, and their means are over the atoms. The mean bond length averages each kind of bond's median. The formation energy is from the elements' crystals and molecules, whose runs had their own cutoff and k-meshes, with no correction. The electrons' responses are plain r²SCAN's. The spectrum is of independent electrons on a finer mesh, with the empty bands raised by HSE06's shift. Tauc's line is fitted where α is 100,000 to 400,000 per cm. The index is at 1550 nm, from that spectrum alone. The index leaves out the defects' absorption, below the Tauc gap or under 0.25 eV in r²SCAN. A nearly gapless cell's index can be a fifth from the others'.", "check_against_measurements": {"summary": "Against measurements on chalcogenide films and glasses, this method's mean error, and its root-mean-square error in a change, were: density 3% low and 4% (32 cases, and 1 with no value); Young's modulus 14% low and 20% (32 cases); index 7% high and 11% (18 cases); dielectric constant κ 4% high and 24% (8 cases, and 2 with no value); Tauc gap 22% low and 29% (27 cases). Over amorphous materials of all sorts, they were 1% high and 2% for 50 bond lengths, and 1% high and 13% for 53 coordination numbers. Between like materials the Tauc gap did no better than predicting no change. There were too few cases to judge dielectric constant κ. No formation energy or thermal conductivity was compared.", "properties": {"density": {"bar": "met", "least_change_taken_as_resolved": "10%"}, "Young's modulus": {"bar": "missed, with an error in a change of 20%, against a bar of 13% and 44% for predicting no change", "least_change_taken_as_resolved": "22%"}, "refractive index": {"bar": "missed, with an error in a change of 11%, against a bar of 3.5% and 22% for predicting no change", "least_change_taken_as_resolved": "13%"}, "mean bond length": {"bar": "missed, with an error in a change of 2.7% among films, against a bar of 2% and 22% for predicting no change", "least_change_taken_as_resolved": "4%"}, "mean coordination number": {"bar": "missed, with an error in a change of 13% (15% among films), against a bar of 10% and 69% for predicting no change", "least_change_taken_as_resolved": "17%"}}, "failed": {"Tauc gap, between like materials": "an error in a change of 29%, against a bar of 9% and 24% for predicting no change"}}, "atoms_in_the_cell": {"Ge": 32, "Se": 21, "Te": 47}, "density_g_per_cm3": 5.01, "youngs_modulus_gpa": 15.471, "mean_coordination": 2.68, "mean_bond_length_angstrom": 2.576, "formation_energy_ev_per_atom": -0.016, "static_dielectric_constant": 19.367, "refractive_index": 3.653, "tauc_gap_ev": 0.637, "bulk_modulus_gpa": 12.221, "shear_modulus_gpa": 6.001, "electronic_dielectric_constant": 11.427, "hse06_gap_between_levels_at_gamma_ev": 0.934, "failures": [], "structure_from_the_learned_potential": {"cubic_cell_side_angstrom": 14.857, "positions_angstrom": {"Ge": [[5.727, 14.484, 7.349], [3.571, 2.051, 12.002], [8.535, 7.225, 11.331], [1.106, 7.552, 2.908], [7.361, 2.199, 1.017], [3.833, 10.622, 1.407], [3.095, 5.98, 5.115], [12.247, 6.343, 2.57], [9.534, 14.296, 13.819], [9.233, 13.744, 3.916], [7.24, 6.338, 14.587], [12.688, 3.177, 8.048], [6.042, 0.286, 12.751], [8.141, 10.699, 6.106], [0.49, 0.801, 13.715], [13.659, 6.475, 9.94], [7.869, 8.205, 8.561], [13.8, 9.651, 9.076], [0.386, 7.179, 6.751], [9.868, 8.103, 1.048], [4.538, 12.61, 4.294], [12.797, 12.764, 14.204], [1.076, 11.223, 11.902], [5.812, 9.724, 6.032], [11.908, 13.909, 8.092], [11.691, 12.766, 1.614], [0.31, 4.062, 3.771], [3.182, 8.536, 13.46], [4.944, 10.026, 12.393], [8.628, 12.446, 7.781], [12.011, 9.33, 0.596], [12.747, 3.121, 12.232]], "Se": [[12.198, 10.551, 13.426], [5.734, 11.225, 2.767], [12.033, 8.257, 10.055], [9.277, 11.187, 4.126], [6.561, 6.38, 12.335], [8.332, 9.445, 10.548], [13.269, 7.248, 0.576], [11.617, 14.455, 3.224], [14.044, 5.225, 11.883], [10.375, 7.599, 3.348], [6.51, 12.83, 8.857], [11.661, 14.207, 12.685], [3.789, 8.282, 0.969], [6.273, 14.035, 5.034], [13.99, 6.318, 4.224], [9.262, 8.694, 6.745], [1.658, 4.96, 6.653], [8.492, 6.031, 9.263], [2.375, 5.282, 2.872], [13.061, 5.552, 7.816], [2.279, 8.223, 5.075]], "Te": [[5.987, 8.1, 3.968], [0.969, 7.963, 9.496], [11.594, 3.865, 2.262], [14.514, 1.181, 11.26], [5.322, 8.477, 8.243], [5.926, 4.473, 0.985], [4.12, 11.992, 14.103], [0.663, 12.991, 14.035], [14.087, 11.966, 10.213], [12.649, 10.64, 2.721], [13.887, 0.688, 5.451], [3.071, 5.93, 13.155], [3.22, 10.852, 10.484], [10.584, 11.879, 9.356], [10.842, 7.075, 12.503], [1.614, 11.225, 2.646], [9.638, 0.91, 10.422], [9.699, 4.897, 6.17], [3.618, 5.599, 10.462], [2.574, 13.765, 3.05], [7.856, 1.997, 3.599], [6.068, 2.77, 11.969], [5.662, 5.723, 5.325], [6.968, 1.915, 7.637], [13.436, 12.605, 6.218], [9.796, 5.642, 14.707], [14.328, 3.831, 1.037], [9.585, 14.556, 6.609], [9.196, 12.513, 0.858], [4.614, 3.361, 7.506], [2.575, 2.117, 14.432], [3.12, 14.598, 7.594], [5.888, 0.105, 0.519], [11.605, 2.719, 5.749], [13.201, 9.771, 6.582], [3.872, 14.383, 11.481], [3.196, 1.745, 5.761], [0.629, 9.2, 13.446], [8.835, 4.628, 3.583], [13.848, 1.097, 0.978], [3.744, 11.236, 6.295], [7.441, 8.824, 0.572], [9.462, 2.036, 14.336], [14.852, 1.76, 7.826], [7.931, 13.564, 11.887], [1.911, 3.326, 10.48], [11.055, 3.286, 10.099]]}}, "structure_relaxed_by_dft": {"cubic_cell_side_angstrom": 14.9, "positions_angstrom": {"Ge": [[5.76, 14.638, 7.505], [3.616, 1.946, 12.097], [8.688, 7.26, 11.202], [0.949, 7.665, 2.803], [7.495, 2.021, 0.993], [3.5, 11.01, 1.628], [3.014, 6.084, 5.016], [12.187, 6.212, 2.57], [9.599, 14.166, 13.836], [9.245, 13.709, 3.815], [7.361, 6.197, 14.415], [12.761, 3.317, 8.088], [6.132, 0.137, 12.665], [8.032, 10.777, 6.063], [0.508, 0.647, 13.879], [13.696, 6.639, 9.795], [7.84, 8.21, 8.466], [14.017, 9.783, 8.816], [0.271, 7.321, 6.56], [9.86, 7.998, 0.969], [4.522, 12.824, 4.516], [12.83, 12.706, 14.286], [0.949, 11.165, 11.808], [5.717, 9.782, 5.955], [11.848, 14.079, 8.178], [11.76, 12.633, 1.651], [0.335, 4.073, 3.778], [3.0, 8.658, 13.782], [4.854, 10.078, 12.787], [8.653, 12.49, 7.73], [12.011, 9.186, 0.506], [12.833, 3.239, 12.228]], "Se": [[12.073, 10.546, 13.465], [5.537, 11.452, 2.844], [12.257, 8.552, 10.017], [9.168, 11.178, 4.052], [6.838, 6.125, 12.132], [8.222, 9.456, 10.49], [13.217, 7.058, 0.531], [11.734, 14.17, 3.398], [14.125, 5.353, 11.706], [10.282, 7.45, 3.286], [6.571, 12.883, 8.92], [11.728, 14.127, 12.709], [3.344, 8.645, 1.316], [6.42, 14.024, 5.244], [13.874, 6.199, 4.245], [9.196, 8.765, 6.66], [1.559, 5.024, 6.527], [8.628, 6.065, 9.141], [2.301, 5.439, 2.752], [12.906, 5.705, 7.757], [2.162, 8.342, 4.984]], "Te": [[5.914, 8.155, 3.881], [1.041, 7.984, 9.262], [11.487, 3.739, 2.223], [14.57, 1.163, 11.403], [5.295, 8.486, 8.167], [6.243, 4.408, 1.03], [3.928, 12.203, 14.265], [0.622, 12.824, 14.09], [14.561, 12.169, 9.695], [12.742, 10.417, 2.634], [14.346, 0.777, 5.756], [3.384, 6.063, 13.798], [3.301, 10.786, 10.725], [10.644, 11.891, 9.25], [10.965, 7.223, 12.427], [1.384, 11.915, 2.934], [9.73, 0.936, 10.541], [9.758, 4.683, 6.158], [3.645, 5.68, 11.079], [2.727, 14.281, 3.317], [7.626, 1.955, 3.631], [6.138, 2.662, 12.006], [5.595, 5.792, 5.239], [6.963, 2.09, 7.626], [13.681, 12.801, 6.418], [9.983, 5.625, 14.526], [14.277, 3.698, 1.068], [9.608, 14.61, 6.568], [9.246, 12.394, 0.852], [4.558, 3.468, 7.624], [2.742, 1.727, 14.587], [3.128, 14.742, 7.569], [6.035, 14.834, 0.417], [11.807, 2.622, 5.772], [13.304, 9.831, 6.374], [3.936, 14.345, 11.381], [3.31, 1.884, 5.741], [0.458, 9.05, 13.244], [8.748, 4.532, 3.597], [14.076, 0.939, 1.228], [3.661, 11.324, 6.406], [7.438, 8.686, 0.342], [9.717, 1.813, 14.554], [0.122, 1.971, 8.155], [8.08, 13.527, 11.791], [1.837, 3.548, 11.034], [11.075, 3.356, 10.148]]}}, "run_times": ["melt and quench on a learned NEP in LAMMPS, and an anneal on PET-MAD-S 1.6, 6 runs (100 atoms): 1,175 to 1,638 s each on 4 vCPUs (AMD EPYC).", "r²SCAN+rVV10 relaxation in VASP, 6 runs (100 atoms): 725 to 1,711 s each on 16 vCPUs (AMD EPYC, Intel Xeon).", "r²SCAN response to a field in VASP, 4 runs (100 atoms): 2,017 to 3,045 s each on 16 vCPUs (AMD EPYC, Intel Xeon).", "r²SCAN+rVV10 force constants in VASP, 4 runs (100 atoms): 736 to 929 s each on 16 vCPUs (AMD EPYC).", "r²SCAN+rVV10 elastic constants in VASP, 5 runs (100 atoms): 1,238 to 1,936 s each on 16 vCPUs (AMD EPYC).", "HSE06 levels in VASP, 4 runs (100 atoms): 181 to 525 s each on 16 vCPUs (AMD EPYC, Intel Xeon).", "r²SCAN optical spectrum in VASP, 4 runs (100 atoms): 535 to 750 s each on 16 vCPUs (AMD EPYC, Intel Xeon).", "r²SCAN+rVV10 elastic constants in VASP, with no result: 385 s on 16 vCPUs (AMD EPYC)."]}